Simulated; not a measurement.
{"formula": "PdPtAgIn", "space_group": "F-43m", "property": "plasma frequency and Fermi velocity", "method": {"name": "r²SCAN", "program": "The DFT code and BoltzTraP2 26.3.1", "known_error": "In our tests on 28 metals, its plasma frequencies missed the measured ones by 13% in the median and were mostly too high, most of all in the magnets Fe and FeSn, at 1.7 and 2.6 times the measured."}, "notes": ["BoltzTraP2 interpolated the bands from 120 irreducible k-points. The sums over the Fermi surface are at 300 K, without spin–orbit coupling. The plasma frequency is Drude's, unscreened. All electrons are taken to have one mean free path λ, which isn't calculated. Correlations that make electrons heavier are left out."], "structure": {"cell": {"a": 6.441}, "sites": [["Pd", "4a", 0, 0, 0], ["Pt", "4b", 0.5, 0.5, 0.5], ["Ag", "4c", 0.25, 0.25, 0.25], ["In", "4d", 0.75, 0.75, 0.75]], "relaxed_in": "r²SCAN", "starting_structure": "a calculated one from the Alexandria database"}, "values": {"plasma_frequency_eV": 7.2, "rms_fermi_velocity_1e5_m_per_s": 9.49, "resistivity_times_mean_free_path_1e-16_ohm_m2": 9.32}, "ground_state": {"method": "r²SCAN", "program": "dft", "energy_above_hull_meV_per_atom": 28, "magnetic_order": "none"}, "notes_on_the_results": {"notes": ["On their own k-mesh, these sums have 0.37 states per eV and atom at the Fermi level."]}, "run_times": {"this_property": ["r²SCAN single point with band energies, 3 runs (4 atoms, 9×9×9 k-mesh): from 13 s (bands at 120 k-points) to 46 s (bands at 320 k-points) on 4 vCPUs (Intel Xeon), summing to 75 s.", "BoltzTraP2, band interpolation and Boltzmann transport, 2 runs (4 atoms, 3 bands): 7 s (47 irreducible k-points) and 7 s (120 irreducible k-points) on 4 vCPUs (AMD EPYC).", "Together these used 5.9 vCPU-minutes."]}}